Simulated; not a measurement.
{"formula": "La2AgZn4Ge3", "space_group": "P-4m2", "property": "orbital make-up of the electronic states", "method": {"name": "r²SCAN, with Löwdin's projections of the states", "program": "our DFT code", "known_error": "In our tests on 61 crystals, our DFT code and VASP agreed within 0.05 eV on a centre and 1 point on a share nine times in ten, but another choice of orbitals often changes a share by 10 to 60% of itself, and typically moves a centre by 0.1 eV, or by 0.3 for an early metal's d and 0.7 for a metal's p."}, "notes": ["Our DFT code projects the states on free atoms' orbitals, made orthogonal by Löwdin's method, and our own script averages over energy, so counts and shares are approximate.", "A shell's centre is the mean energy of the middle 80% of its filled states, over all its element's atoms, and its marks are the means around their 10% and 90% points. Its count includes its share of the bonds, so a formally empty shell has one too.", "In our tests against measurement (in arXiv:1505.05245 and arXiv:2007.11150), r²SCAN put the d states of Zn and Cd 1.6 to 3.2 eV too high.", "Energies are from the Fermi level, and states are counted down to −12 eV, or −17 for La 5d, Zn 3d, Ge 4s and Ge 4p. A shell may have gaps between its marks, so its centre is a mean and needn't be a level. Weight in a distant band can pull a mark far out, and the centre too.", "Densities of states are of both spins, and are converged to about 5%, except beside narrow peaks and in dips. Those at the Fermi level are averaged over about 0.1 eV, so beside a steep edge they take in its tail.", "The rest of the states lies in shells that aren't named, such as most elements' outer s, or in no orbital, as between the atoms. Most metals' empty p shells aren't projected on, so their neighbours' counts and shares take in part of that weight.", "The d shell of La is wide enough to take in part of the neighbours' states, so its weight in the filled states and at the Fermi level can be too high.", "The f shell of La is empty in the free atom, so its count is mixed in from other states, and its weight in the filled states and at the Fermi level depends much on the projection."], "structure": {"cell": {"a": 4.321, "c": 10.58}, "sites": [["La", "2g", 0, 0.5, 0.2521], ["Ag", "1a", 0, 0, 0], ["Zn", "1c", 0.5, 0.5, 0.5], ["Zn", "1d", 0, 0, 0.5], ["Zn", "2g", 0, 0.5, 0.8685], ["Ge", "1b", 0.5, 0.5, 0], ["Ge", "2g", 0, 0.5, 0.6354]], "relaxed_in": "r²SCAN", "starting_structure": "a calculated one from the Alexandria database"}, "values": {"filled_shells": {"La 5d": {"electrons_per_atom": 2.4, "centre_eV": -2.71, "lower_mark_eV": -8.0, "upper_mark_eV": -0.4}, "La 4f": {"electrons_per_atom": 0.2, "centre_eV": -1.89, "lower_mark_eV": -5.7, "upper_mark_eV": -0.3}, "Ag 4d": {"electrons_per_atom": 9.8, "centre_eV": -5.3, "lower_mark_eV": -6.6, "upper_mark_eV": -4.3}, "Zn 3d": {"electrons_per_atom": 9.9, "centre_eV": -7.94, "lower_mark_eV": -8.2, "upper_mark_eV": -7.6}, "Ge 4s": {"electrons_per_atom": 1.5, "centre_eV": -9.11, "lower_mark_eV": -10.6, "upper_mark_eV": -4.1}, "Ge 4p": {"electrons_per_atom": 3.6, "centre_eV": -3.21, "lower_mark_eV": -6.6, "upper_mark_eV": -1.2}}, "states_at_the_fermi_level_per_eV_per_atom": 0.2, "mean_states_per_eV_per_atom_in_ranges_from_the_fermi_level": {"−1.5 to 0 eV": 0.31, "−0.3 to 0 eV": 0.22, "0 to 0.3 eV": 0.27, "0 to 1.5 eV": 0.5}, "shares_at_the_fermi_level_percent": {"La 5d": 45, "Ge 4p": 19, "La 4f": 6, "Ge 4s": 3, "Ag 4d": 2, "Zn 3d": 1, "the rest": 24}, "states_at_the_fermi_level_per_eV_per_atom_of_its_element": {"La 5d": 0.45, "La 4f": 0.062, "Ag 4d": 0.035, "Zn 3d": 0.006, "Ge 4s": 0.02, "Ge 4p": 0.13}}, "ground_state": {"method": "r²SCAN", "program": "our DFT code", "energy_above_hull_meV_per_atom": 26, "magnetic_order": "none"}, "notes_on_the_results": {"notes": ["Within 1.5 eV of the Fermi level the density of states, per eV and atom and averaged over about 0.1 eV, is highest (1.10) at the upper end of that range. Within 1.5 eV of the Fermi level it is lowest (0.17) at −0.05 eV."]}, "run_times": {"this_property": ["Our DFT code, r²SCAN single point with density of states (10 atoms, 256 k-points, 1,575-point k-mesh for the density of states): 28 s on 16 vCPUs (AMD EPYC)."]}}